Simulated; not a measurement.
{"formula": "Ti3VZn4", "space_group": "Pmmm", "property": "orbital make-up of the electronic states", "method": {"name": "r²SCAN, with Löwdin's projections of the states", "program": "our DFT code", "known_error": "In our tests on 61 crystals, our DFT code and VASP agreed within 0.05 eV on a centre and 1 point on a share nine times in ten, but another choice of orbitals often changes a share by 10 to 60% of itself, and typically moves a centre by 0.1 eV, or by 0.3 for an early metal's d and 0.7 for a metal's p."}, "notes": ["Our DFT code projects the states on free atoms' orbitals, made orthogonal by Löwdin's method, and our own script averages over energy, so counts and shares are approximate.", "A shell's centre is the mean energy of the middle 80% of its filled states, over all its element's atoms, and its marks are the means around their 10% and 90% points. Its count includes its share of the bonds, so a formally empty shell has one too.", "In our tests against measurement (in arXiv:1505.05245 and arXiv:2007.11150), r²SCAN put the d states of Zn and Cd 1.6 to 3.2 eV too high.", "Energies are from the Fermi level, and states are counted down to −17 eV. A shell may have gaps between its marks, so its centre is a mean and needn't be a level. Weight in a distant band can pull a mark far out, and the centre too.", "Densities of states are of both spins, and are converged to about 5%, except beside narrow peaks and in dips. Those at the Fermi level are averaged over about 0.1 eV, so beside a steep edge they take in its tail.", "The rest of the states lies in shells that aren't named, such as most elements' outer s, or in no orbital, as between the atoms. Most metals' empty p shells aren't projected on, so their neighbours' counts and shares take in part of that weight.", "The remaining notes are on the crystal's structure and ground state.", "r²SCAN can give a metal moments that are too large, or that the real one lacks, and can choose the wrong order."], "caution": "The crystal's structure or ground state is in some doubt; see the notes after the results.", "values": {"filled_shells": {"Ti 3d": {"electrons_per_atom": 3.2, "centre_eV": -1.47, "lower_mark_eV": -4.2, "upper_mark_eV": -0.3}, "V 3d": {"electrons_per_atom": 4.1, "centre_eV": -1.56, "lower_mark_eV": -3.6, "upper_mark_eV": -0.4}, "Zn 3d": {"electrons_per_atom": 9.9, "centre_eV": -7.24, "lower_mark_eV": -7.6, "upper_mark_eV": -6.9}}, "states_at_the_fermi_level_per_eV_per_atom": 0.47, "mean_states_per_eV_per_atom_in_ranges_from_the_fermi_level": {"−1.5 to 0 eV": 0.85, "−0.3 to 0 eV": 0.59, "0 to 0.3 eV": 0.46, "0 to 1.5 eV": 0.7}, "shares_at_the_fermi_level_percent": {"Ti 3d": 63, "V 3d": 18, "Zn 3d": 2, "the rest": 17}, "states_at_the_fermi_level_per_eV_per_atom_of_its_element": {"Ti 3d": 0.8, "V 3d": 0.68, "Zn 3d": 0.014}}, "structure": {"cell": {"a": 3.959, "b": 3.909, "c": 7.75}, "sites": [["Ti", "1a", 0, 0, 0], ["Ti", "2r", 0, 0.5, 0.2545], ["V", "1c", 0, 0, 0.5], ["Zn", "1f", 0.5, 0.5, 0], ["Zn", "1h", 0.5, 0.5, 0.5], ["Zn", "2s", 0.5, 0, 0.2558]], "relaxed_in": "r²SCAN", "starting_structure": "a calculated one from the Alexandria database"}, "ground_state": {"method": "r²SCAN", "program": "our DFT code", "energy_above_hull_meV_per_atom": 32, "magnetic_order": "antiferromagnetic"}, "notes_on_the_results": {"notes": ["Within 1.5 eV of the Fermi level the density of states, per eV and atom and averaged over about 0.1 eV, is highest (1.16) at −1.30 eV. It stays above half of that from −2.18 to −0.12 eV, which reaches beyond those 1.5 eV. Within 1.5 eV of the Fermi level it is lowest (0.46) at +0.25 eV.", "The remaining notes are on the crystal's structure and ground state.", "In its magnetic order, a distortion shifts atoms by up to 0.01 Å, which is averaged out in the structure that is given."]}, "run_times": {"this_property": ["Our DFT code, r²SCAN single point with density of states (16 atoms, 225 k-points, 1,700-point k-mesh for the density of states, spin-polarised): 1.9 min on 16 vCPUs (AMD EPYC)."]}}